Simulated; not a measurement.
{"formula": "BiAl2Se4", "space_group": "P4/nnc", "property": "point defect", "of": {"defect": "Br on Se's site"}, "method": {"name": "r²SCAN+rVV10 supercell at one k-point, searched from several starting structures in PBEsol, corrected for its size, and set against HSE06's band edges", "program": "VASP 6.6.1, with our DFT code for the band edges and the permittivity, and pydefect 0.10.1 for the correction", "known_error": "Twenty donors' levels were 0.15 eV from measured ones on average, but the seven deeper than 0.1 eV were 0.4 off and the worst 1.4; formation energies were 0.5 eV off for Schottky and Frenkel pairs, nearly all in halides, and a like calculation of neutral oxygen vacancies was 0.8 eV off."}, "notes": ["Charges from +1 to −1 were calculated, in a supercell of 56 atoms whose images lie 11.0 Å apart. There, at one mean-value k-point, away from Γ, VASP relaxed ten defect structures with PBEsol, and then, with r²SCAN+rVV10, the best at each charge that the defect held. A relaxation stops, often at its first step in the second functional, once it is predicted to gain under 4 meV more in the first or 8 meV in the second, and that gain is counted. One that runs out of steps may have up to 50 meV left. The size correction (after Kumagai and Oba) uses a static permittivity of 8.7 to 17.3 by axis.", "The remaining notes are on the crystal's structure and ground state.", "Without spin–orbit coupling, the gap in r²SCAN+rVV10 of a compound of Pb, Bi or Po can be far wider than the real one, as it is in PbTe and Bi₂Te₃.", "With spin–orbit coupling a gap in r²SCAN+rVV10 is usually too narrow, so it needn't be nearer the real one than the gap without."], "caution": "Some of these results are doubtful; see the notes after them.", "values": {"host_band_gap_eV": 3.02, "stable_charges": [1, 0, -1], "transition_levels": [{"charges": "+1/0", "above_valence_band_eV": 2.16, "below_conduction_band_eV": 0.86, "kind": "electron localised at the defect"}, {"charges": "0/-1", "above_valence_band_eV": null, "below_conduction_band_eV": null}], "formation_energy_with_fermi_level_at_valence_band_top_eV": {"+1": -0.88, "0": 1.29, "-1": 3.59}, "formation_energy_with_fermi_level_in_mid_gap_eV": 0.63, "growth_for_these_energies": {"favours_the_defect": "most", "chemical_potentials_from_elements_at_0_K_eV": {"Br": -1.19, "Se": -0.79}, "in_equilibrium_with": ["elemental Bi", "solid AlSeBr from our own calculations"]}, "unpaired_electrons": {"+1": 0, "0": 1, "-1": 0}, "capture_of_a_carrier": {"charge_before": 0, "captures": "hole", "zero_phonon_line_eV": 2.16, "relaxation_energy_eV": 0.74, "mean_phonon_energy_meV": 19, "huang_rhys_factor": 38.2, "classical_barrier_to_nonradiative_capture_eV": 0.68, "emission_peak_if_radiative_eV": 1.42, "emission_width_at_300_K_eV": 0.47}}, "structure": {"origin_choice": 2, "cell": {"a": 7.793, "c": 12.445}, "sites": [["Bi", "4e", 0.25, 0.25, 0.1235], ["Al", "4c", 0.25, 0.75, 0.75], ["Al", "4d", 0.25, 0.75, 0], ["Se", "16k", 0.0785, 0.5893, 0.1253]], "relaxed_in": "r²SCAN+rVV10", "starting_structure": "a calculated one from the Materials Project"}, "ground_state": {"method": "r²SCAN+rVV10", "program": "our DFT code", "energy_above_hull_meV_per_atom": 0, "magnetic_order": "none"}, "notes_on_the_results": {"notes": ["Aligned by the mean electrostatic potential, HSE06's valence-band top lies 0.23 eV below r²SCAN+rVV10's, and its conduction-band bottom 0.13 eV above r²SCAN+rVV10's, whose gap is 2.66 eV with the supercell's settings. These values leave out spin–orbit coupling, which narrows the ground state's gap by 0.87 eV. Unless it is said below, a deep level stays put while those edges move, so its depth changes by that edge's shift.", "At the level (+1/0) the electron is localised on a single Bi (one with 1 Bi, 1 Br and 3 Se neighbours). Its energy is taken from the orbital that it fills, in the distorted cell with that orbital empty, since r²SCAN would spread it out, and moves with the conduction-band bottom from r²SCAN to HSE06. The level (0/−1) isn't settled, since if the localised electron comes out too deep, it comes out too near the conduction band. The crossing (+1/−1) doesn't depend on that, and lies 2.23 eV above the valence-band top.", "At a charge of +1, it has 2 Al at 2.49 Å, where Se had 2 Al at 2.40 Å. At a charge of −1, it has 1 Al at 2.39 Å, where Se had 2 Al at 2.40 Å (of which 1 Al is now 3.10 Å away), and lies 1.1 Å off the site, and one Bi atom has moved 0.9 Å towards the defect's site. At a charge of 0 the defect has the localised electron. 63% of its orbital is on one Bi, with 18% on one Se nearby. The Bi's 3 bonds to Se, of 2.78 to 2.97 Å, lengthen by between 0.00 and 0.46 Å, its bond to Bi, of 3.16 Å, shortens by 0.09 Å, and its bond to Br, of 3.30 Å, lengthens by 0.21 Å.", "At a charge of 0 the defect can capture a hole from the valence-band top, which frees 2.16 eV. The atoms then move, by 5.5 amu^½ Å in mass-weighted distance, and give 0.74 eV to phonons, so the emission peaks at 1.42 eV. Of that relaxation, 0.13 eV is the correction for the cell's size, mostly for the ions' polarisation beyond it. The motion and its forces are only those within the cell. By the forces that set off that motion, the phonons' mean energy is 19 meV, and so the Huang–Rhys factor is 38. That makes the band 0.28 eV wide at half its height in the cold, and 0.47 eV at 300 K. The two states' parabolas cross 0.68 eV up, which is the classical barrier to capture without light. Any error in HSE06's gap passes into these energies. Stiff modes rule the phonons' mean energy, so the Huang–Rhys factor is a lower bound. The hole is taken from its band's edge, though by this method it first traps itself in this crystal, by perhaps 0.26 eV, which would lower the zero-phonon line by as much. In our tests in GaN, this method's emission peaks were 0.15 to 0.9 eV too low.", "By this method an electron also traps itself in the perfect crystal, by 0.25 eV, so no more than the rest of its depth binds it to the defect.", "These numbers aren't settled, and are only for information. Counted from the valence-band top, the runs put the level (0/−1) at 2.31 eV.", "Br₂ is taken as no richer than at 1000 K and 1 bar, and all else is at 0 K. With the Fermi level less than 0.88 eV above the valence-band top its energy is below zero, so it would form until it had pushed the Fermi level back.", "The charge 0 is stable by only 0.07 eV, which is within this method's error, so it may not be stable at all. Only the nearest neighbours are listed, so longer bonds may be left out. In such a compound of Bi, HSE06's gap may be too wide as well as too narrow, and the levels' depths err with it. The edges' error also passes into the formation energies of charged states, and of those with a shallow or localised carrier.", "The remaining notes are on the crystal's structure and ground state.", "The ground state's band edges weren't searched for again with spin–orbit coupling, so its gap with that may be too wide."]}, "run_times": {"this_property": ["Our DFT code, r²SCAN single point (28 atoms, 18 k-points): 23 s on 4 vCPUs (AMD EPYC).", "Our DFT code, r²SCAN single point (28 atoms, 75 k-points): 14 s on 16 vCPUs (AMD EPYC).", "Our DFT code, r²SCAN single point with band energies, 6 runs (28 atoms, 18 k-points): from 11 s (bands at 8 k-points) to 19 s (bands at 30 k-points) on 16 vCPUs (AMD EPYC), summing to 1.7 min.", "Our DFT code, r²SCAN single point with band energies (28 atoms, 32 k-points, bands at 4 k-points): 33 s on 4 vCPUs (AMD EPYC).", "Our DFT code, HSE06 single point with band energies (28 atoms, 18 k-points, bands at 5 k-points): 3.6 min on 32 vCPUs (AMD EPYC).", "Our DFT code, r²SCAN DFPT Γ-point phonons, permittivity and Born charges with their ground state (28 atoms, 36 k-points, further k-points of its own for the field's response): 2.7 min on 16 vCPUs (AMD EPYC).", "pydefect, finite-size charge corrections, 23 runs: 2 to 5 s each on 4 vCPUs, summing to 71 s.", "Its runs, timed or not, include those on the perfect crystal, and any on an element, but not those behind its hull of competing phases."]}}